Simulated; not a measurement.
{"property": "hyperfine couplings of a paramagnetic defect, as ESR and ENDOR would see them", "host": "diamond", "formula": "C", "defect": "vanadium (V, which isn't a vacancy) on a site of C", "symbol": "V_C", "charge": -1, "spin_S": "1", "method": "Every coupling is calculated by DFT, and not measured, in the plane-wave PAW program VASP 6.6.1 (a patched build), with the tensors as in Szász, Hornos, Marsman and Gali (Phys. Rev. B 88, 075202). Each is under its method's name: the screened hybrid HSE06; DD-PBE0, an unscreened hybrid with a share of 1/ε∞ = 0.173 of exact exchange (with ε∞ from r²SCAN in our DFT code); the meta-GGA r²SCAN; or the GGA PBEsol. With less exact exchange a trapped carrier tends to spread further. The cell has 216 sites, on r²SCAN's lattice from our DFT code, with the Γ point alone, a cutoff of 400 eV and the PAW files C and V_pv. The starting structure and the spin came from an earlier search over sites, shapes and spins, in r²SCAN and HSE06 in our DFT code. HSE06 relaxed it at that spin, aiming at forces under 0.05 eV/Å. Each method was then made self-consistent at that one structure and spin, from HSE06's orbitals. The contact term includes VASP's perturbative term for the core's polarisation at C and V, which VASP finds with a GGA's potential in every method. No zero-field splitting is given, since this method can't give one for spins on heavier atoms or on separate anions. The calculation is scalar-relativistic, with no spin–orbit coupling, and so has no g shift and no orbital term. It has no vibrations either. Nuclear spins, moments and abundances are from EasySpin's table, after Stone (IAEA INDC(NDS)-0658 and 0650). For V the quadrupole moment is from Stone's later table (INDC(NDS)-0833).", "lab_check": "For transition-metal guests' own nuclei, the method missed its check against 28 measured couplings: HSE06's median error in a coupling's size was 39%, with 8 within 30%. DD-PBE0's was 39%, r²SCAN's 51% and PBEsol's 48%. Even the 16 d³ and d⁵ ions of V to Fe, which have little orbital moment, were all too small in size in HSE06, by 30 to 57%. The 5 d⁷ and d⁸ ions of Co, Ni and Cu, whose orbital term is left out, were all too large, by 15 to 216%. For nuclei other than transition-metal guests' own, the method passed its check against 73 measured couplings of 45 centres: HSE06's median error in a coupling's size was 7%, with 65 within 30%. DD-PBE0's was 7%, r²SCAN's 10% and PBEsol's 19%. HSE06's median error in 16 measured quadrupole couplings' sizes was 8%, and 58 of 71 centres had the point group of their source's model. Signs weren't checked, and many of the measured values were read from abstracts or from others' tables. Another 8 measured centres have no finished calculation.", "known_error": "In tests in HSE06 on a few centres, the largest coupling of the atom with the most spin changed by up to 7% in a cell twice as large (5 centres, in SiC, AlN, Si₃N₄ and HfO₂), by up to 3% with a higher cutoff and finer grids (9 centres), and by under 1% when relaxed further (10). In the first two of those tests, weaker couplings changed by up to 11% and 6%. All of those were at the Γ point. For five more centres in smaller cells of InGaZnO₄, In₂O₃ and ZnO, three of them at a mean-value point, the higher cutoff and finer grids changed none by over 4%. In narrower gaps the spin reaches further, and the errors are larger: for Se⁺ in Si, in PBEsol, 512 sites on a mesh changed the nearest Si's coupling by about 20%, and a weaker one by over a factor of two. Each PAW file was tested on a few small radicals or free ions, against all-electron X2C in PySCF in the same functional, with the coupling's operator by our own code. Each isotope below has VASP's error in a for the worst test with s-like spin, and for the worst with pure p or d spin, whose a comes from polarisation alone, where there was such a test. Those errors are percentages of the all-electron HSE06 value, and a positive one lies on the side away from zero. With p or d spin, much of r²SCAN's and PBEsol's difference from HSE06 in a is this error in the core's treatment, so b and the atoms' spins compare the functionals more fairly. The field gradients weren't tested in that way. Quadrupole couplings of B, Zn, Ga, Ge and In may be somewhat off. Searching 47 defects again, with three times the random moves, found a state that was over 0.1 eV lower at 5 of their 154 stable charges (3%), all in oxides.", "definitions": "Couplings are for H = S·A·I, with the state's whole spin S, and include the sign of the isotope's magnetic moment. The isotropic part a is the contact term. The axial part b is half of the dipolar principal value of largest size, so an axial tensor has a + 2b along its axis and a − b across it. At g = 2, 28.0 MHz splits a line by 1 mT. Vzz is the electric field gradient's principal value of largest size, and η is |Vxx − Vyy|/|Vzz|. In the methods other than HSE06, b and Vzz are from the principal values whose axes lie nearest to HSE06's. An atom's spin is the net spin, in electrons, of all the space that is nearer to it than to any other atom, so a vacancy's is shared among its neighbours. The parts by angular momentum are those within its PAW sphere, which misses much of a diffuse orbital and can take in some of a neighbour's. Places are in Å from the defect's middle. They and the axes are in the Cartesian frame of the primitive cell below. A small v is a vacancy.", "notes": ["In DD-PBE0, HSE06, PBEsol and r²SCAN VASP's core term at a nucleus of V was far from what its d spin would give, or differed too much between the methods, so that contact term isn't given.", "Spin lies in the d shell of V. Except in high-spin d⁵ and octahedral d³, the missing orbital term can change its couplings by up to a factor of three, or even their sign.", "A list of an atom's neighbours stops at twelve, so more can lie within its range of lengths."], "structure_in_HSE06": {"in_words": "One V lies on a 4-fold site of C, with 12 C at 1.82 to 2.57 Å.", "atoms_as_element_x_y_z_spin": ["V 0.00 0.00 0.00 1.69", "C -1.05 1.05 -1.05 0.01", "C 1.05 1.05 1.05 0.01", "C -1.05 -1.05 1.05 0.01", "C 1.05 -1.05 -1.05 0.01"]}, "spin_on_all_atoms_by_element": {"HSE06": {"C": 0.31, "V": 1.69}, "DD-PBE0": {"C": 0.35, "V": 1.65}, "r²SCAN": {"C": 0.39, "V": 1.61}, "PBEsol": {"C": 0.47, "V": 1.53}}, "isotopes": {"⁵¹V": {"I": "7/2", "γ/2π_MHz/T": 11.213, "Q_barn": -0.052, "natural_abundance_percent": 99.75, "tests_on_radicals": {"with pure d spin": {"all_electron_a_in_HSE06_MHz": -278, "VASP's_error_percent": {"HSE06": 1, "PBEsol": 5}}}}, "¹³C": {"I": "1/2", "γ/2π_MHz/T": 10.708, "natural_abundance_percent": 1.07, "tests_on_radicals": {"with s-like spin": {"all_electron_a_in_HSE06_MHz": 288, "VASP's_error_percent": {"HSE06": 1, "r²SCAN": 9, "PBEsol": 5}}, "with pure p spin": {"all_electron_a_in_HSE06_MHz": 83.2, "VASP's_error_percent": {"HSE06": 5, "r²SCAN": 40, "PBEsol": 19}}, "VASP's_error_in_b_in_HSE06_percent": 3}}}, "about_the_shells": "No symmetry was imposed on the runs. The approximate point group has those of the crystal's operations that keep the nearby atoms within 0.07 Å (0.2 Å in a flexible network, if its bonds match), and the main spins and their couplings within 15%, in HSE06 or on a mesh if one was run. Spins and tensors are averaged over it, since the supercell and its k-point often have less symmetry than the defect. Where they split like nuclei by more than that, the group found is too low. A shell is the nuclei of one element that lie about as far from the defect's middle and whose principal values match within about 5% of the largest, by symmetry or by chance. Its values are their mean, and its place, neighbours and axis are those of one of them. Only the defect's own atoms, those with the most spin and the most strongly coupled are given, and none that lies nearly as close to the defect's image in the next cell. The values are for one frozen structure, whose spin can be gathered on fewer atoms than ESR finds. A real centre that hops or tunnels between like distortions shows their average, and one on another of the host's sites may differ.", "approximate_point_group": "Td", "shells": [{"nucleus": "⁵¹V", "count": 1, "role": "the defect's own and the one with the most spin in HSE06", "place_Å": "0.00 0.00 0.00", "neighbours": "12 C at 1.82 to 2.57 Å", "spin_on_each_atom": {"HSE06": 1.691, "DD-PBE0": 1.653, "r²SCAN": 1.608, "PBEsol": 1.528}, "spin_in_its_sphere_in_HSE06": {"s": 0.017, "p": 0.003, "d": 1.738}, "axial_b_MHz": {"HSE06": 0.0, "DD-PBE0": 0.0, "r²SCAN": 0.0, "PBEsol": 0.0}, "quadrupole_coupling_eQVzz/h_MHz": {"HSE06": 0.0, "DD-PBE0": 0.0, "r²SCAN": 0.0, "PBEsol": 0.0}}, {"nucleus": "¹³C", "count": 12, "place_Å": "-1.82 0.02 -1.82", "from_the_nearest_atom_with_the_most_spin_Å": 2.57, "neighbours": "4 C at 1.49 to 1.56 Å", "spin_on_each_atom": {"HSE06": 0.017, "DD-PBE0": 0.018, "r²SCAN": 0.019, "PBEsol": 0.019}, "spin_in_its_sphere_in_HSE06": {"s": 0.005, "p": 0.008}, "isotropic_a_MHz": {"HSE06": 17.6, "DD-PBE0": 18.7, "r²SCAN": 21.6, "PBEsol": 22.8}, "core's_part_of_a_in_HSE06_MHz": -0.45, "axial_b_MHz": {"HSE06": 1.38, "DD-PBE0": 1.36, "r²SCAN": 1.36, "PBEsol": 1.29}, "principal_values_in_HSE06_MHz": [20.4, 16.3, 16.2], "axis_of_b_in_HSE06": "0.69 0.20 0.69"}, {"nucleus": "¹³C", "count": 4, "place_Å": "-1.05 1.05 -1.05", "from_the_nearest_atom_with_the_most_spin_Å": 1.82, "neighbours": "3 C at 1.49 Å and 1 V at 1.82 Å", "spin_on_each_atom": {"HSE06": 0.01, "DD-PBE0": 0.014, "r²SCAN": 0.015, "PBEsol": 0.021}, "spin_in_its_sphere_in_HSE06": {"s": -0.005, "p": -0.03}, "isotropic_a_MHz": {"HSE06": -14.0, "DD-PBE0": -13.2, "r²SCAN": -12.6, "PBEsol": -11.0}, "core's_part_of_a_in_HSE06_MHz": 3.3, "axial_b_MHz": {"HSE06": 0.54, "DD-PBE0": 0.6, "r²SCAN": 0.7, "PBEsol": 0.6}, "principal_values_in_HSE06_MHz": [-14.5, -14.5, -12.9], "axis_of_b_in_HSE06": "0.58 -0.58 0.58"}, {"nucleus": "¹³C", "count": 12, "place_Å": "-2.68 0.89 0.89", "from_the_nearest_atom_with_the_most_spin_Å": 2.95, "neighbours": "4 C at 1.54 to 1.56 Å", "spin_on_each_atom": {"HSE06": 0.002, "DD-PBE0": 0.002, "r²SCAN": 0.002, "PBEsol": 0.004}, "spin_in_its_sphere_in_HSE06": {"p": -0.001}, "isotropic_a_MHz": {"HSE06": -0.02, "DD-PBE0": 0.18, "r²SCAN": 0.1, "PBEsol": 0.8}, "core's_part_of_a_in_HSE06_MHz": 0.15, "axial_b_MHz": {"HSE06": 0.74, "DD-PBE0": 0.73, "r²SCAN": 0.71, "PBEsol": 0.68}, "principal_values_in_HSE06_MHz": [1.47, -0.82, -0.69], "axis_of_b_in_HSE06": "0.90 -0.30 -0.30"}, {"nucleus": "¹³C", "count": 12, "place_Å": "3.57 -1.79 -1.79", "from_the_nearest_atom_with_the_most_spin_Å": 4.38, "neighbours": "4 C at 1.53 to 1.55 Å", "spin_on_each_atom": {"HSE06": 0.0, "DD-PBE0": 0.0, "r²SCAN": 0.001, "PBEsol": 0.001}, "isotropic_a_MHz": {"HSE06": 0.64, "DD-PBE0": 0.8, "r²SCAN": 1.05, "PBEsol": 1.63}, "core's_part_of_a_in_HSE06_MHz": 0.01, "axial_b_MHz": {"HSE06": 0.22, "DD-PBE0": 0.22, "r²SCAN": 0.22, "PBEsol": 0.22}, "principal_values_in_HSE06_MHz": [1.08, 0.44, 0.4], "axis_of_b_in_HSE06": "0.86 -0.37 -0.37"}, {"nucleus": "¹³C", "count": 6, "place_Å": "-3.56 0.00 0.00", "from_the_nearest_atom_with_the_most_spin_Å": 3.56, "neighbours": "4 C at 1.54 Å", "spin_on_each_atom": {"HSE06": 0.0, "DD-PBE0": 0.0, "r²SCAN": 0.0, "PBEsol": 0.0}, "isotropic_a_MHz": {"HSE06": 0.01, "DD-PBE0": -0.01, "r²SCAN": 0.0, "PBEsol": -0.09}, "core's_part_of_a_in_HSE06_MHz": -0.01, "axial_b_MHz": {"HSE06": 0.46, "DD-PBE0": 0.46, "r²SCAN": 0.45, "PBEsol": 0.44}, "principal_values_in_HSE06_MHz": [0.93, -0.46, -0.45], "axis_of_b_in_HSE06": "1.00 0.00 0.00"}, {"nucleus": "¹³C", "count": 12, "place_Å": "3.58 -3.58 0.00", "from_the_nearest_atom_with_the_most_spin_Å": 5.06, "neighbours": "4 C at 1.52 to 1.54 Å", "spin_on_each_atom": {"HSE06": 0.0, "DD-PBE0": 0.001, "r²SCAN": 0.001, "PBEsol": 0.001}, "isotropic_a_MHz": {"HSE06": 0.61, "DD-PBE0": 0.74, "r²SCAN": 1.0, "PBEsol": 1.32}, "core's_part_of_a_in_HSE06_MHz": 0.03, "axial_b_MHz": {"HSE06": 0.11, "DD-PBE0": 0.11, "r²SCAN": 0.1, "PBEsol": 0.1}, "principal_values_in_HSE06_MHz": [0.84, 0.56, 0.44], "axis_of_b_in_HSE06": "0.71 -0.71 0.02"}, {"nucleus": "¹³C", "count": 12, "place_Å": "-2.70 0.89 -2.70", "from_the_nearest_atom_with_the_most_spin_Å": 3.92, "neighbours": "4 C at 1.52 to 1.55 Å", "spin_on_each_atom": {"HSE06": 0.001, "DD-PBE0": 0.001, "r²SCAN": 0.002, "PBEsol": 0.002}, "isotropic_a_MHz": {"HSE06": 0.11, "DD-PBE0": 0.15, "r²SCAN": 0.06, "PBEsol": -0.12}, "core's_part_of_a_in_HSE06_MHz": -0.03, "axial_b_MHz": {"HSE06": 0.32, "DD-PBE0": 0.33, "r²SCAN": 0.34, "PBEsol": 0.33}, "principal_values_in_HSE06_MHz": [0.75, -0.25, -0.19], "axis_of_b_in_HSE06": "0.67 -0.31 0.67"}], "agreement_between_methods": {"about": "Each is against HSE06. The overlap is 1 − Σ|s − s′|/Σ(|s| + |s′|) over all atoms, and is 1 where their spins are the same. The counts and the mean are over the shells above that have a principal value of 5 MHz or more in HSE06, and the mean is of the changes' sizes, in the principal value whose axis lies nearest to that of HSE06's largest.", "DD-PBE0": {"overlap_of_the_atoms'_spins": 0.98, "shells_with_the_same_sign_of_a": "2 of 2", "same_strongest_shell": true, "mean_change_in_the_largest_principal_value_percent": 5}, "r²SCAN": {"overlap_of_the_atoms'_spins": 0.96, "shells_with_the_same_sign_of_a": "2 of 2", "same_strongest_shell": true, "mean_change_in_the_largest_principal_value_percent": 14}, "PBEsol": {"overlap_of_the_atoms'_spins": 0.92, "shells_with_the_same_sign_of_a": "2 of 2", "same_strongest_shell": true, "mean_change_in_the_largest_principal_value_percent": 22}}, "host_crystal": {"space_group": "Fd-3m", "primitive_cell_Å": ["0.0000 1.7799 -1.7799", "-1.7799 -1.7799 0.0000", "0.0000 1.7799 1.7799"], "supercell_matrix": [[-3, 0, 3], [-3, 0, -3], [-3, -6, -3]], "nearest_image_Å": 10.7}, "run_times": ["a rough start in PBEsol or PBEsol+U, an HSE06 relaxation, and the couplings in HSE06 and then in the three other methods, in VASP (216 atoms): 3,188 s on 16 vCPUs (AMD EPYC)."]}